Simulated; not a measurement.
{"formula": "CaS", "space_group": "Fm-3m", "property": "point defect", "of": {"defect": "O on S's site"}, "method": {"name": "r²SCAN supercell at one k-point, searched from several starting structures in PBEsol, corrected for its size, and set against HSE06's band edges", "program": "VASP 6.6.1, with our DFT code for the band edges and the permittivity, and pydefect 0.10.1 for the correction", "known_error": "This sort of defect wasn't checked systematically, but donors' levels deeper than 0.1 eV were 0.4 eV from measured ones on average, and anion vacancies' 0.6 eV; formation energies were 0.5 eV off for Schottky and Frenkel pairs, nearly all in halides, and a like calculation of neutral oxygen vacancies was 0.8 eV off."}, "notes": ["O₂ is taken as no richer than at 1000 K and 1 bar, and all else is at 0 K.", "An electron that might trap itself beside it wasn't sought. Only the nearest neighbours are listed, so longer bonds may be left out. HSE06 often makes so wide a gap too narrow, by a few tenths of an eV or, in the widest, by over 2 eV, so levels may lie further from one edge or both than is given, and one just inside the true gap may be missed. The edges' error also passes into the formation energies of charged states, and of those with a shallow or localised carrier.", "The remaining notes are on the crystal's structure and ground state.", "The gap in r²SCAN is typically 20 to 30% too narrow, by our tests."], "values": {"host_band_gap_eV": 3.42, "stable_charges": [0], "transition_levels": [], "formation_energy_with_fermi_level_at_valence_band_top_eV": {"+2": 1.4, "0": 1.14}, "formation_energy_with_fermi_level_in_mid_gap_eV": 1.14, "growth_for_these_energies": {"favours_the_defect": "most", "chemical_potentials_from_elements_at_0_K_eV": {"O": -6.44, "S": -4.92}, "in_equilibrium_with": ["solid CaO from the Materials Project"]}}, "structure": {"cell": {"a": 5.696}, "sites": [["Ca", "4a", 0, 0, 0], ["S", "4b", 0.5, 0.5, 0.5]], "relaxed_in": "r²SCAN", "starting_structure": "a measured one from the Crystallography Open Database"}, "ground_state": {"method": "r²SCAN", "program": "our DFT code", "energy_above_hull_meV_per_atom": 0, "magnetic_order": "none"}, "notes_on_the_results": {"notes": ["Charges from +2 to −2 were calculated, in a supercell of 54 atoms whose images lie 12.1 Å apart. There, at one mean-value k-point, away from Γ, VASP relaxed 18 defect structures with PBEsol, and then, with r²SCAN, the best at each charge that the defect held. A relaxation stops, often at its first step in the second functional, once it is predicted to gain under 4 meV more in the first or 8 meV in the second, and that gain is counted. One that runs out of steps may have up to 50 meV left. The size correction (after Kumagai and Oba) uses a static permittivity of 10.8.", "Aligned by the mean electrostatic potential, HSE06's valence-band top lies 0.39 eV below r²SCAN's, and its conduction-band bottom 0.22 eV above r²SCAN's, whose gap is 2.80 eV with the supercell's settings. Unless it is said below, a deep level stays put while those edges move, so its depth changes by that edge's shift.", "The defect is neutral at every Fermi level, with no level in the gap. No positive state was found to be stable in the gap (though the crossing (+2/0) lies only 0.13 eV inside the valence band).", "At a charge of 0, it has 6 Ca at 2.41 to 2.98 Å, where S had 6 Ca at 2.85 Å, and lies 0.3 Å off the site.", "At a charge of +2 it or the atoms near it can rearrange, but the best such structure that was found misses being stable by 0.25 eV where it comes nearest: it has 1 S at 1.70 Å and 2 Ca at 2.23 Å, where S had 6 Ca at 2.85 Å (of which 4 Ca are now 3.63 to 4.88 Å away), and lies 2.2 Å off the site."]}, "run_times": {"this_property": ["Our DFT code, r²SCAN single point (2 atoms, 6×6×6 k-mesh): 4 s on 4 vCPUs (AMD EPYC).", "Our DFT code, HSE06 single point (2 atoms, 6×6×6 k-mesh): 4 s on 16 vCPUs (AMD EPYC).", "Our DFT code, r²SCAN single point with band energies (2 atoms, 7×7×7 k-mesh, bands at 4 k-points): 4 s on 4 vCPUs (AMD EPYC).", "Our DFT code, r²SCAN DFPT Γ-point phonons, permittivity and Born charges with their ground state (2 atoms, 6×6×6 k-mesh, further k-points of its own for the field's response): 8 s on 4 vCPUs (AMD EPYC).", "pydefect, finite-size charge corrections, 24 runs: 1 to 4 s each on 4 vCPUs, summing to 61 s.", "Its runs, timed or not, include those on the perfect crystal, and any on an element, but not those behind its hull of competing phases."]}}